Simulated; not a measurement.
{"formula": "WSe2", "space_group": "P6_3/mmc", "property": "relaxed structure and ground state", "method": {"name": "r²SCAN-L", "program": "VASP 6.6.1", "in_general": "The crystal is relaxed with density functional theory in VASP, a plane-wave PAW code, using r²SCAN-L, a meta-GGA functional that takes the density's Laplacian in place of the orbitals' kinetic energy, with spin. DFT starts from a learned potential's guess (PET-MAD or PET-OMat) where that lies near the starting structure, and from the starting structure too where the guess goes far. A few collinear magnetic orders are tried wherever a moment survives, and the relaxation keeps the starting symmetry unless such an order lowers it. All this is at 0 K, for perfectly ordered crystals, without zero-point energy, spin–orbit coupling, a Hubbard U or long-range dispersion forces. VASP gives the energies, forces and stresses, and our own optimiser moves the atoms and the cell, with the stress corrected for the finite cutoff. With moments it converges badly in VASP at these settings. In our tests on 16 small magnets a tenth of its runs failed, and only four crystals had a result after four or more hours on 16 CPUs. Four elements that it doesn't take here converged in it to energies that seem too low by over 0.1 eV per atom, and a compound could do the same.", "caveats": ["In our tests this functional took one or more elements, which it isn't run on, to energies that seem too low by over 0.1 eV per atom. A compound could do the same."]}, "structure": {"cell": {"a": 3.327, "c": 13.711}, "sites": [["W", "2c", "1/3", "2/3", 0.25], ["Se", "4f", "1/3", "2/3", 0.6281]], "relaxed_in": "r²SCAN-L", "starting_structure": "a measured one from the Crystallography Open Database", "before_relaxation": {"space_group": "P6_3/mmc", "cell": {"a": 3.282, "c": 12.96}, "sites": [["W", "2c", "1/3", "2/3", 0.25], ["Se", "4f", "1/3", "2/3", 0.6211]]}}, "values": {"volume_Å3_per_atom": 21.91, "density_g_per_cm3": 8.64, "formation_energy_eV_per_atom": -0.584, "band_gap_eV": 1.25, "least_direct_gap_eV": 1.48, "magnetic_order": "none"}, "measured": ["Measured at an unlisted temperature: a = 3.282 Å and c = 12.960 Å (Schutte et al., Journal of Solid State Chemistry, 1987; COD 9012193). The relaxed volume is 8.7% larger. In the measured cell, the relaxed fractional coordinates put every atom within 0.10 Å of its measured place."], "notes_on_the_results": {"notes": ["Relaxed WSe₂: space group P6_3/mmc, 6 atoms in the primitive cell, 21.91 Å³ per atom, 8.64 g/cm³", "Neighbours: W has 6 Se at 2.55 Å and 6 W at 3.33 Å [WSe₆ trigonal prism]. Se has 3 W at 2.55 Å.", "The strongest bonds, judged by their lengths, form layers, and the shortest contact between those is Se–Se at 4.00 Å.", "Formation energy: −0.584 eV per atom, from bcc W (space group Im-3m) and trigonal Se (space group P3_121).", "Magnetism: no moments survive from a start with parallel spins.", "Band gap (r²SCAN-L): 1.25 eV, indirect, from Γ to a point near k = (0.18, 0.18, 0). The least direct gap is 1.48 eV, at K. Here k is in the reciprocal axes of the conventional cell."]}, "run_times": {"this_calculation": ["VASP, r²SCAN-L single point (6 atoms, 72 k-points, spin-polarised, light settings): 1.8 min on 4 vCPUs (Intel Xeon).", "The learned potential PET-OMat, finite-difference Hessian to precondition DFT's relaxation, 2 runs (6 atoms): 8 to 10 s each on 4 vCPUs (AMD EPYC).", "VASP, r²SCAN-L relaxation (6 atoms, 72 k-points, 4 steps): 4.9 min on 4 vCPUs (AMD EPYC).", "VASP, r²SCAN-L relaxation (6 atoms, 243 k-points, 3 steps): 3.9 min on 16 vCPUs (AMD EPYC).", "VASP, r²SCAN-L single point with band energies (6 atoms, 98 k-points, bands at 96 k-points): 3.2 min on 4 vCPUs (AMD EPYC).", "Together these used 1.7 vCPU-hours."]}}